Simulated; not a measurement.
{"material": "Si₀.₂₅Ge₀.₇₅/Si₀.₅₃₁₂₅Ge₀.₄₆₈₇₅ on Si₀.₂₅Ge₀.₇₅(110)", "family": "junctions of silicon, germanium and tin", "design": {"substrate": "Si0.25Ge0.75", "face": "110", "first": "Si0.25Ge0.75", "second": "Si0.53125Ge0.46875"}, "junction": "Si₀.₂₅Ge₀.₇₅/Si₀.₅₃₁₂₅Ge₀.₄₆₈₇₅ on Si₀.₂₅Ge₀.₇₅(110)", "substrate": "Si0.25Ge0.75", "face": "110", "method": "VASP. Each layer is strained to the substrate's lattice and relaxed in r²SCAN+rVV10. Its band edges are HSE06's, plus the shift that spin–orbit coupling gives the valence edge in r²SCAN. A superlattice of the two, relaxed in r²SCAN, lines them up. An alloy's conduction edge is the centre of its lowest unfolded valley. Its valence edge comes from the centre of its cell's three top levels, split again by the standard three-band formula, with its parents' calculated splitting under this strain and the cell's own strength of spin–orbit coupling.", "check_against_measurements": {"summary": "Against 19 measured junctions on (001), the barrier for holes missed by 0.10 eV on average, which passed narrowly. Most were measured by only one laboratory each, 17 have pure silicon as one side, and only three differ in tin, by up to 10%. The four barriers for electrons all join silicon to alloys with at most 35% germanium, so those in germanium-rich or tin alloys are unchecked, as are junctions of germanium with its tin alloys, the (110) face and the gaps.", "properties": {"barrier for holes": {"bar": "met", "least_change_taken_as_resolved": "0.2 eV"}, "barrier for electrons": {"bar": "missed, with only four measured junctions against the six needed, though those were 0.05 eV off on average", "least_change_taken_as_resolved": "0.2 eV"}}}, "limits": "The atoms are at rest and the interfaces abrupt. Each layer is taken as coherent and uniform, whether or not it could be grown so. This method's gaps are mostly too small, by up to about 0.3 eV in cubic III–V compounds, 0.5 in cubic II–VI ones and 0.9 in ZnO, so it can close a narrow gap that is really open. Against the centre of the top levels in cells of 256 atoms, in r²SCAN without spin–orbit coupling, an alloy's valence edge was mostly within 0.04 eV, but up to 0.12 too low in alloys of very unlike anions, whose highest, partly localised level lay up to 0.18 above it. The small cell also mixes the valleys, so the conduction edge can lie 0.3 eV above the cell's lowest level, and is then uncertain by about 0.1.", "definition": "A barrier is the step in energy that a carrier meets in passing from the first layer into the second, as the mean of the superlattice's two interfaces. For electrons it is the second layer's conduction edge less the first's, and for holes the first layer's valence edge less the second's.", "barriers_eV": {"HSE06": {"electrons": -0.176, "holes": 0.137}, "HSE06 with spin–orbit coupling": {"electrons": -0.176, "holes": 0.188}}, "alignment_as_calculated": "of type II, with electrons in the second layer and holes in the first, whose edges lie 0.77 eV apart, though its smaller barrier is near enough to zero for the method's error to change the type", "first_layer": {"material": "Si0.25Ge0.75", "cell": "one special quasirandom structure of 32 atoms", "unstrained_a_by_Vegards_law_A": 5.596, "mean_strain_in_plane_percent": 0.0, "strain_along_growth_axis_percent": -0.17, "mean_tensile_stress_in_plane_GPa": 0.2, "mean_bond_lengths_A": {"Ge–Ge": 2.44, "Si–Ge": 2.403, "Si–Si": 2.367}, "band_gap_eV": {"HSE06": 1.021, "HSE06 with spin–orbit coupling": 0.943}, "HSE06_valleys_above_conduction_edge_eV": {"Δ": [0.02, 0.02, 0.0], "X": [0.15, 0.13, 0.08], "L": [0.09, 0.09, 0.1, 0.12], "Γ": [0.67]}, "splitting_of_top_two_valence_bands_from_its_parents_under_this_strain_eV": 0.0, "small_cells_own_highest_level_above_the_valence_edge_eV": 0.01, "structure_before_relaxing": {"cell_A": [[7.914, 0.0, 0.0], [0.0, 11.192, 0.0], [0.0, 0.0, 7.914]], "symbols": ["Ge", "Ge", "Ge", "Ge", "Ge", "Ge", "Ge", "Si", "Si", "Ge", "Ge", "Ge", "Ge", "Ge", "Ge", "Ge", "Ge", "Ge", "Ge", "Ge", "Ge", "Ge", "Si", "Ge", "Si", "Si", "Ge", "Ge", "Si", "Ge", "Si", "Si"], "positions_A": [[0.0, 0.0, 0.989], [0.0, 1.399, 2.968], [1.978, 2.798, 2.968], [1.978, 4.197, 0.989], [0.0, 0.0, 4.946], [0.0, 1.399, 6.925], [1.978, 2.798, 6.925], [1.978, 4.197, 4.946], [0.0, 5.596, 0.989], [0.0, 6.995, 2.968], [1.978, 8.394, 2.968], [1.978, 9.793, 0.989], [0.0, 5.596, 4.946], [0.0, 6.995, 6.925], [1.978, 8.394, 6.925], [1.978, 9.793, 4.946], [3.957, 0.0, 0.989], [3.957, 1.399, 2.968], [5.935, 2.798, 2.968], [5.935, 4.197, 0.989], [3.957, 0.0, 4.946], [3.957, 1.399, 6.925], [5.935, 2.798, 6.925], [5.935, 4.197, 4.946], [3.957, 5.596, 0.989], [3.957, 6.995, 2.968], [5.935, 8.394, 2.968], [5.935, 9.793, 0.989], [3.957, 5.596, 4.946], [3.957, 6.995, 6.925], [5.935, 8.394, 6.925], [5.935, 9.793, 4.946]]}, "structure_after_relaxing": {"cell_A": [[7.914, 0.0, 0.0], [0.0, 11.192, 0.0], [0.0, 0.0, 7.901]], "symbols": ["Ge", "Ge", "Ge", "Ge", "Ge", "Ge", "Ge", "Si", "Si", "Ge", "Ge", "Ge", "Ge", "Ge", "Ge", "Ge", "Ge", "Ge", "Ge", "Ge", "Ge", "Ge", "Si", "Ge", "Si", "Si", "Ge", "Ge", "Si", "Ge", "Si", "Si"], "positions_A": [[-0.005, 0.0, 0.983], [-0.003, 1.405, 2.972], [1.984, 2.832, 2.989], [1.982, 4.256, 0.987], [-0.035, -0.029, 4.943], [-0.026, 1.435, 6.905], [1.988, 2.839, 6.887], [2.009, 4.23, 4.938], [-0.012, 5.602, 0.979], [-0.006, 6.967, 2.944], [2.008, 8.352, 2.959], [1.986, 9.788, 0.987], [0.019, 5.573, 4.945], [-0.028, 6.996, 6.931], [1.983, 8.375, 6.916], [1.982, 9.781, 4.938], [3.962, 0.006, 0.98], [3.962, 1.399, 2.967], [5.933, 2.815, 2.959], [5.931, 4.227, 0.965], [3.992, -0.023, 4.947], [3.985, 1.429, 6.91], [5.928, 2.823, 6.916], [5.905, 4.203, 4.96], [3.969, 5.622, 1.004], [3.962, 6.947, 2.969], [5.904, 8.369, 2.99], [5.927, 9.759, 0.965], [3.94, 5.595, 4.92], [3.983, 6.973, 6.905], [5.93, 8.39, 6.888], [5.931, 9.753, 4.96]]}}, "second_layer": {"material": "Si0.53125Ge0.46875", "cell": "one special quasirandom structure of 32 atoms", "unstrained_a_by_Vegards_law_A": 5.534, "mean_strain_in_plane_percent": 1.12, "strain_along_growth_axis_percent": -0.72, "mean_tensile_stress_in_plane_GPa": 2.5, "mean_bond_lengths_A": {"Ge–Ge": 2.451, "Si–Ge": 2.411, "Si–Si": 2.372}, "band_gap_eV": {"HSE06": 0.982, "HSE06 with spin–orbit coupling": 0.955}, "HSE06_valleys_above_conduction_edge_eV": {"Δ": [0.0, 0.0, 0.03], "X": [0.13, 0.14, 0.07], "L": [0.25, 0.29, 0.49, 0.48], "Γ": [1.32]}, "splitting_of_top_two_valence_bands_from_its_parents_under_this_strain_eV": 0.109, "small_cells_own_highest_level_above_the_valence_edge_eV": 0.014, "structure_before_relaxing": {"cell_A": [[7.914, 0.0, 0.0], [0.0, 11.192, 0.0], [0.0, 0.0, 7.774]], "symbols": ["Ge", "Si", "Si", "Ge", "Si", "Ge", "Si", "Si", "Ge", "Si", "Ge", "Si", "Si", "Ge", "Ge", "Ge", "Ge", "Si", "Si", "Si", "Si", "Ge", "Si", "Ge", "Si", "Si", "Ge", "Ge", "Si", "Ge", "Ge", "Si"], "positions_A": [[0.0, 0.0, 0.972], [0.0, 1.399, 2.915], [1.978, 2.798, 2.915], [1.978, 4.197, 0.972], [0.0, 0.0, 4.859], [0.0, 1.399, 6.802], [1.978, 2.798, 6.802], [1.978, 4.197, 4.859], [0.0, 5.596, 0.972], [0.0, 6.995, 2.915], [1.978, 8.394, 2.915], [1.978, 9.793, 0.972], [0.0, 5.596, 4.859], [0.0, 6.995, 6.802], [1.978, 8.394, 6.802], [1.978, 9.793, 4.859], [3.957, 0.0, 0.972], [3.957, 1.399, 2.915], [5.935, 2.798, 2.915], [5.935, 4.197, 0.972], [3.957, 0.0, 4.859], [3.957, 1.399, 6.802], [5.935, 2.798, 6.802], [5.935, 4.197, 4.859], [3.957, 5.596, 0.972], [3.957, 6.995, 2.915], [5.935, 8.394, 2.915], [5.935, 9.793, 0.972], [3.957, 5.596, 4.859], [3.957, 6.995, 6.802], [5.935, 8.394, 6.802], [5.935, 9.793, 4.859]]}, "structure_after_relaxing": {"cell_A": [[7.914, 0.0, 0.0], [0.0, 11.192, 0.0], [0.0, 0.0, 7.77]], "symbols": ["Ge", "Si", "Si", "Ge", "Si", "Ge", "Si", "Si", "Ge", "Si", "Ge", "Si", "Si", "Ge", "Ge", "Ge", "Ge", "Si", "Si", "Si", "Si", "Ge", "Si", "Ge", "Si", "Si", "Ge", "Ge", "Si", "Ge", "Ge", "Si"], "positions_A": [[0.031, 0.015, 1.001], [-0.001, 1.435, 2.939], [1.982, 2.77, 2.955], [2.005, 4.17, 0.987], [-0.029, 0.019, 4.826], [-0.001, 1.44, 6.771], [1.982, 2.825, 6.759], [1.979, 4.203, 4.84], [-0.03, 5.566, 1.003], [0.001, 6.974, 2.944], [1.983, 8.352, 2.896], [1.979, 9.796, 0.988], [0.029, 5.57, 4.827], [0.001, 6.977, 6.77], [1.984, 8.412, 6.815], [1.982, 9.851, 4.837], [3.926, 0.015, 1.001], [3.957, 1.43, 2.943], [5.931, 2.771, 2.899], [5.909, 4.17, 0.988], [3.986, 0.017, 4.825], [3.957, 1.434, 6.767], [5.931, 2.825, 6.816], [5.935, 4.206, 4.842], [3.986, 5.567, 1.002], [3.957, 6.952, 2.919], [5.932, 8.351, 2.957], [5.935, 9.797, 0.988], [3.929, 5.568, 4.827], [3.957, 6.953, 6.795], [5.931, 8.411, 6.756], [5.932, 9.847, 4.837]]}}, "superlattice_before_relaxing": {"cell_A": [[7.914, 0.0, 0.0], [0.0, 11.192, 0.0], [0.0, 0.0, 31.341]], "symbols": ["Ge", "Ge", "Ge", "Ge", "Ge", "Ge", "Ge", "Si", "Si", "Ge", "Ge", "Ge", "Ge", "Ge", "Ge", "Ge", "Ge", "Ge", "Ge", "Ge", "Ge", "Ge", "Si", "Ge", "Si", "Si", "Ge", "Ge", "Si", "Ge", "Si", "Si", "Ge", "Ge", "Ge", "Ge", "Ge", "Ge", "Ge", "Si", "Si", "Ge", "Ge", "Ge", "Ge", "Ge", "Ge", "Ge", "Ge", "Ge", "Ge", "Ge", "Ge", "Ge", "Si", "Ge", "Si", "Si", "Ge", "Ge", "Si", "Ge", "Si", "Si", "Ge", "Si", "Si", "Ge", "Si", "Ge", "Si", "Si", "Ge", "Si", "Ge", "Si", "Si", "Ge", "Ge", "Ge", "Ge", "Si", "Si", "Si", "Si", "Ge", "Si", "Ge", "Si", "Si", "Ge", "Ge", "Si", "Ge", "Ge", "Si", "Ge", "Si", "Si", "Ge", "Si", "Ge", "Si", "Si", "Ge", "Si", "Ge", "Si", "Si", "Ge", "Ge", "Ge", "Ge", "Si", "Si", "Si", "Si", "Ge", "Si", "Ge", "Si", "Si", "Ge", "Ge", "Si", "Ge", "Ge", "Si"], "positions_A": [[7.909, 0.0, 0.983], [7.911, 1.405, 2.972], [1.984, 2.832, 2.989], [1.982, 4.256, 0.987], [7.879, 11.163, 4.943], [7.888, 1.435, 6.905], [1.988, 2.839, 6.887], [2.009, 4.23, 4.938], [7.902, 5.602, 0.979], [7.908, 6.967, 2.944], [2.008, 8.352, 2.959], [1.986, 9.788, 0.987], [0.019, 5.573, 4.945], [7.886, 6.996, 6.931], [1.983, 8.375, 6.916], [1.982, 9.781, 4.938], [3.962, 0.006, 0.98], [3.962, 1.399, 2.967], [5.933, 2.815, 2.959], [5.931, 4.227, 0.965], [3.992, 11.169, 4.947], [3.985, 1.429, 6.91], [5.928, 2.823, 6.916], [5.905, 4.203, 4.96], [3.969, 5.622, 1.004], [3.962, 6.947, 2.969], [5.904, 8.369, 2.99], [5.927, 9.759, 0.965], [3.94, 5.595, 4.92], [3.983, 6.973, 6.905], [5.93, 8.39, 6.888], [5.931, 9.753, 4.96], [7.909, 0.0, 8.884], [7.911, 1.405, 10.872], [1.984, 2.832, 10.89], [1.982, 4.256, 8.888], [7.879, 11.163, 12.844], [7.888, 1.435, 14.806], [1.988, 2.839, 14.788], [2.009, 4.23, 12.839], [7.902, 5.602, 8.88], [7.908, 6.967, 10.844], [2.008, 8.352, 10.86], [1.986, 9.788, 8.888], [0.019, 5.573, 12.846], [7.886, 6.996, 14.831], [1.983, 8.375, 14.817], [1.982, 9.781, 12.839], [3.962, 0.006, 8.88], [3.962, 1.399, 10.868], [5.933, 2.815, 10.859], [5.931, 4.227, 8.865], [3.992, 11.169, 12.848], [3.985, 1.429, 14.81], [5.928, 2.823, 14.817], [5.905, 4.203, 12.86], [3.969, 5.622, 8.905], [3.962, 6.947, 10.869], [5.904, 8.369, 10.891], [5.927, 9.759, 8.866], [3.94, 5.595, 12.82], [3.983, 6.973, 14.806], [5.93, 8.39, 14.788], [5.931, 9.753, 12.861], [0.031, 0.015, 16.802], [7.913, 1.435, 18.74], [1.982, 2.77, 18.756], [2.005, 4.17, 16.788], [7.885, 0.019, 20.627], [7.913, 1.44, 22.572], [1.982, 2.825, 22.56], [1.979, 4.203, 20.642], [7.884, 5.566, 16.805], [0.001, 6.974, 18.745], [1.983, 8.352, 18.697], [1.979, 9.796, 16.789], [0.029, 5.57, 20.628], [0.001, 6.977, 22.571], [1.984, 8.412, 22.616], [1.982, 9.851, 20.639], [3.926, 0.015, 16.802], [3.957, 1.43, 18.744], [5.931, 2.771, 18.7], [5.909, 4.17, 16.789], [3.986, 0.017, 20.626], [3.957, 1.434, 22.568], [5.931, 2.825, 22.617], [5.935, 4.206, 20.643], [3.986, 5.567, 16.803], [3.957, 6.952, 18.72], [5.932, 8.351, 18.758], [5.935, 9.797, 16.789], [3.929, 5.568, 20.628], [3.957, 6.953, 22.596], [5.931, 8.411, 22.557], [5.932, 9.847, 20.638], [0.031, 0.015, 24.571], [7.913, 1.435, 26.509], [1.982, 2.77, 26.526], [2.005, 4.17, 24.558], [7.885, 0.019, 28.396], [7.913, 1.44, 30.342], [1.982, 2.825, 30.33], [1.979, 4.203, 28.411], [7.884, 5.566, 24.574], [0.001, 6.974, 26.515], [1.983, 8.352, 26.467], [1.979, 9.796, 24.559], [0.029, 5.57, 28.398], [0.001, 6.977, 30.341], [1.984, 8.412, 30.386], [1.982, 9.851, 28.408], [3.926, 0.015, 24.572], [3.957, 1.43, 26.514], [5.931, 2.771, 26.47], [5.909, 4.17, 24.559], [3.986, 0.017, 28.396], [3.957, 1.434, 30.338], [5.931, 2.825, 30.386], [5.935, 4.206, 28.413], [3.986, 5.567, 24.573], [3.957, 6.952, 26.49], [5.932, 8.351, 26.528], [5.935, 9.797, 24.558], [3.929, 5.568, 28.398], [3.957, 6.953, 30.366], [5.931, 8.411, 30.327], [5.932, 9.847, 28.408]]}, "superlattice_after_relaxing": {"cell_A": [[7.914, 0.0, 0.0], [0.0, 11.192, 0.0], [0.0, 0.0, 31.341]], "symbols": ["Ge", "Ge", "Ge", "Ge", "Ge", "Ge", "Ge", "Si", "Si", "Ge", "Ge", "Ge", "Ge", "Ge", "Ge", "Ge", "Ge", "Ge", "Ge", "Ge", "Ge", "Ge", "Si", "Ge", "Si", "Si", "Ge", "Ge", "Si", "Ge", "Si", "Si", "Ge", "Ge", "Ge", "Ge", "Ge", "Ge", "Ge", "Si", "Si", "Ge", "Ge", "Ge", "Ge", "Ge", "Ge", "Ge", "Ge", "Ge", "Ge", "Ge", "Ge", "Ge", "Si", "Ge", "Si", "Si", "Ge", "Ge", "Si", "Ge", "Si", "Si", "Ge", "Si", "Si", "Ge", "Si", "Ge", "Si", "Si", "Ge", "Si", "Ge", "Si", "Si", "Ge", "Ge", "Ge", "Ge", "Si", "Si", "Si", "Si", "Ge", "Si", "Ge", "Si", "Si", "Ge", "Ge", "Si", "Ge", "Ge", "Si", "Ge", "Si", "Si", "Ge", "Si", "Ge", "Si", "Si", "Ge", "Si", "Ge", "Si", "Si", "Ge", "Ge", "Ge", "Ge", "Si", "Si", "Si", "Si", "Ge", "Si", "Ge", "Si", "Si", "Ge", "Ge", "Si", "Ge", "Ge", "Si"], "positions_A": [[7.917, 0.013, 0.986], [7.912, 1.411, 2.977], [1.984, 2.836, 2.992], [1.982, 4.225, 0.963], [7.876, 11.162, 4.946], [7.887, 1.436, 6.908], [1.989, 2.84, 6.885], [2.01, 4.236, 4.938], [7.911, 5.594, 0.971], [7.91, 6.965, 2.935], [2.01, 8.35, 2.966], [1.985, 9.786, 0.995], [0.019, 5.577, 4.944], [7.886, 6.997, 6.933], [1.983, 8.376, 6.925], [1.982, 9.781, 4.945], [3.953, 0.023, 0.968], [3.96, 1.403, 2.967], [5.931, 2.821, 2.958], [5.93, 4.23, 0.958], [3.995, 11.167, 4.947], [3.986, 1.43, 6.91], [5.929, 2.824, 6.922], [5.904, 4.205, 4.965], [3.958, 5.616, 1.009], [3.959, 6.941, 2.974], [5.902, 8.367, 3.003], [5.927, 9.788, 1.007], [3.941, 5.598, 4.927], [3.985, 6.974, 6.912], [5.93, 8.39, 6.897], [5.931, 9.748, 4.971], [7.909, 0.004, 8.89], [7.911, 1.405, 10.883], [1.984, 2.835, 10.896], [1.983, 4.255, 8.889], [7.877, 11.158, 12.853], [7.888, 1.433, 14.814], [1.992, 2.829, 14.783], [2.012, 4.234, 12.845], [7.903, 5.601, 8.88], [7.908, 6.964, 10.844], [2.009, 8.35, 10.869], [1.987, 9.79, 8.898], [0.022, 5.578, 12.851], [7.887, 7.01, 14.828], [1.99, 8.395, 14.856], [1.985, 9.776, 12.853], [3.964, 0.01, 8.885], [3.963, 1.402, 10.877], [5.934, 2.82, 10.877], [5.931, 4.227, 8.874], [3.995, 11.166, 12.853], [3.985, 1.413, 14.824], [5.924, 2.825, 14.853], [5.904, 4.206, 12.887], [3.969, 5.622, 8.908], [3.963, 6.945, 10.87], [5.904, 8.366, 10.887], [5.928, 9.76, 8.869], [3.939, 5.601, 12.823], [3.985, 6.963, 14.817], [5.926, 8.394, 14.779], [5.929, 9.748, 12.853], [0.024, 0.004, 16.801], [7.911, 1.431, 18.736], [1.981, 2.768, 18.753], [2.006, 4.199, 16.811], [7.885, 0.021, 20.625], [7.912, 1.441, 22.57], [1.982, 2.825, 22.561], [1.979, 4.197, 20.641], [7.873, 5.572, 16.812], [-0.001, 6.974, 18.751], [1.982, 8.351, 18.691], [1.98, 9.799, 16.783], [0.03, 5.565, 20.628], [0.001, 6.974, 22.568], [1.984, 8.409, 22.609], [1.982, 9.85, 20.633], [3.934, 0.0, 16.815], [3.959, 1.429, 18.746], [5.931, 2.767, 18.699], [5.908, 4.167, 16.794], [3.985, 0.02, 20.627], [3.957, 1.435, 22.567], [5.93, 2.825, 22.611], [5.935, 4.203, 20.638], [3.996, 5.572, 16.798], [3.96, 6.954, 18.715], [5.933, 8.352, 18.745], [5.934, 9.77, 16.747], [3.928, 5.564, 20.62], [3.957, 6.95, 22.589], [5.93, 8.41, 22.546], [5.931, 9.851, 20.627], [0.031, 0.013, 24.567], [7.912, 1.436, 26.501], [1.982, 2.769, 26.52], [2.005, 4.17, 24.556], [7.885, 0.024, 28.389], [7.912, 1.444, 30.334], [1.978, 2.836, 30.332], [1.977, 4.2, 28.405], [7.882, 5.566, 24.573], [0.0, 6.974, 26.514], [1.982, 8.351, 26.458], [1.978, 9.795, 24.55], [0.027, 5.563, 28.392], [-0.0, 6.96, 30.343], [1.977, 8.392, 30.348], [1.979, 9.855, 28.395], [3.925, 0.013, 24.568], [3.957, 1.428, 26.507], [5.929, 2.767, 26.452], [5.908, 4.169, 24.549], [3.985, 0.021, 28.392], [3.957, 1.451, 30.324], [5.934, 2.824, 30.351], [5.936, 4.202, 28.387], [3.986, 5.567, 24.569], [3.957, 6.95, 26.489], [5.931, 8.353, 26.532], [5.935, 9.794, 24.554], [3.929, 5.561, 28.395], [3.956, 6.962, 30.354], [5.935, 8.407, 30.336], [5.933, 9.851, 28.416]]}, "run_times": ["r²SCAN+rVV10 relaxation of a strained layer in VASP, 2 runs (32 atoms): 898 to 1,791 s each on 16 vCPUs (AMD EPYC, Intel Xeon).", "r²SCAN and HSE06 levels of a strained layer in VASP, 2 runs (32 atoms): 1,793 to 3,064 s each on 16 vCPUs (AMD EPYC, Intel Xeon).", "r²SCAN levels of a strained layer, without and with spin–orbit coupling, in VASP, 2 runs (32 atoms): 705 to 751 s each on 16 vCPUs (AMD EPYC, Intel Xeon).", "r²SCAN relaxation of the superlattice in VASP (128 atoms): 1,403 s on 60 vCPUs (AMD EPYC)."]}